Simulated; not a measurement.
{"formula": "MnFeNiSi", "space_group": "F-43m", "property": "optical response and colour of a metal", "method": {"name": "r²SCAN", "program": "dft", "known_error": "In our tests on 21 metals, its reflectance near 633 nm missed the measured one by 4 percentage points in the median, but by 19 to 28 in copper, TiN and AuAl₂, and in an earlier test by 38 in VN."}, "notes": ["The spectrum is that of independent particles, without local fields or spin–orbit coupling. The free electrons' damping isn't calculated, but taken as 0.1 eV. The transitions between bands are smeared by 0.1 eV, and their lifetimes, which would smooth peaks and dips, are left out.", "A reflectance is a flat surface's at normal incidence, and the colour is that of its mirror reflection in daylight. They and ε are means over polarisations. The film is free-standing and has that mean ε, and the sunlight is AM1.5G. The sphere is far smaller than the wavelength, and a value for a range is a mean over photon energy. The dip is the lowest clear local minimum from 390 to 750 nm, and its place is only rough.", "These are the figures of the magnetic order that is given, and can change much with that order. The plasma energy and colour can be far off if the moments are false.", "The lowest plasmon is taken as the first energy at which ε₁ rises through zero with an ε₂ under 2, or under 5 if that zero is sharp. The strongest peak of energy loss can lie far higher. Over 8 eV ε₁ often grazes zero, so the plasmon can be many eV wide, and another zero could have counted. Its energy hasn't been tested against measurement.", "The remaining notes are on the crystal's structure and ground state.", "r²SCAN puts the magnetic metals Cr, Fe and Co too low in energy beside many of their compounds, so one that has been made can seem unstable, most of all where that element is among its competing phases.", "r²SCAN can give a metal moments that are too large, or that the real one lacks, and can choose the wrong order."], "structure": {"cell": {"a": 5.629}, "sites": [["Mn", "4a", 0, 0, 0], ["Fe", "4c", 0.25, 0.25, 0.25], ["Ni", "4d", 0.75, 0.75, 0.75], ["Si", "4b", 0.5, 0.5, 0.5]], "relaxed_in": "r²SCAN", "starting_structure": "a calculated one from the Open Quantum Materials Database"}, "values": {"unscreened_plasma_energy_of_free_electrons_eV": 4.57, "lowest_plasmon_eV": 19.03, "interband_onset_eV": null, "reflectance_percent": {"450 nm": 42, "550 nm": 50, "633 nm": 53, "650 nm": 52}, "permittivity_at_633_nm": {"ε1": 8.7, "ε2": 25}, "dip_in_reflectance": {"wavelength_nm": 430, "reflectance_percent": 41}, "interband_ε2": {"0.5 eV": 26, "0.75 eV": 13, "1 eV": 11, "1.25 eV": 11, "1.5 eV": 13, "2 eV": 24, "3 eV": 15, "5 eV": 10}, "colour_CIELAB": {"L*": 77, "a*": -2, "b*": 8, "C*": 9}, "sunlight_absorbed_by_an_opaque_piece_percent": 49, "daylight_through_a_10_nm_film_percent": 21, "absorption_of_a_small_sphere_in_water_um2_per_um3": {"400 to 700 nm": 12, "700 to 1350 nm": 6.0}, "mean_interband_ε2_from_800_to_2500_nm": 14}, "ground_state": {"method": "r²SCAN", "program": "dft", "energy_above_hull_meV_per_atom": 44, "magnetic_order": "ferromagnetic"}, "notes_on_the_results": {"notes": ["The mean ε₁ first rises through zero at 1.05 eV, but with an ε₂ of 13 that is too damped to count as a plasmon. The lowest zero that is sharp, or has little loss, is the plasmon at 19.03 eV.", "Up to 8 eV, the mean ε₂ of the transitions between bands has local peaks of 24 at 2.0 eV, 20 at 3.3 eV and 12 at 4.6 eV. It is already over 1 at 0.3 eV, the lowest energy that is looked at, so no onset is given. A clear window, in which it stays under 1 just above the plasmon, is looked for only where the plasmon lies under 5 eV.", "Between 0.5 and 5 eV, a small sphere of it in water absorbs with its most prominent peak at 3.82 eV, where its cross-section for each volume is 50 μm² per μm³ and ε is −1.8 + 7.9i. The sphere's plasmon needs ε₁ near −3.5 and a small ε₂."]}, "run_times": {"this_property": ["r²SCAN single point with independent-particle optics (4 atoms, 17×17×17 k-mesh, 62 bands, k·p interpolation between the k-points, spin-polarised): 85 s on 4 vCPUs (AMD EPYC)."]}}